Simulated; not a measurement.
{"formula": "CaCo6P4", "space_group": "P-6m2", "property": "plasma frequency and Fermi velocity", "method": {"name": "r²SCAN", "program": "The DFT code and BoltzTraP2 26.3.1", "known_error": "In our tests on 28 metals, its plasma frequencies missed the measured ones by 13% in the median and were mostly too high, most of all in the magnets Fe and FeSn, at 1.7 and 2.6 times the measured."}, "notes": ["BoltzTraP2 interpolated the bands from 952 irreducible k-points. The sums over the Fermi surface are at 300 K, without spin–orbit coupling, averaged over magnetic domains. The plasma frequency is Drude's, unscreened. All electrons are taken to have one mean free path λ, which isn't calculated. Correlations that make electrons heavier are left out.", "These are the figures of the magnetic order that is given, and can change much with that order.", "The remaining notes are on the crystal's structure and ground state.", "r²SCAN puts the magnetic metals Cr, Fe and Co too low in energy beside many of their compounds, so one that has been made can seem unstable, most of all where that element is among its competing phases.", "r²SCAN can give a metal moments that are too large, or that the real one lacks, and can choose the wrong order."], "caution": "The crystal's structure or ground state is in some doubt; see the notes after the results.", "structure": {"cell": {"a": 6.513, "c": 3.479}, "sites": [["Ca", "1a", 0, 0, 0], ["Co", "3j", 0.5347, 0.4653, 0], ["Co", "3k", 0.2042, 0.7958, 0.5], ["P", "1c", "1/3", "2/3", 0], ["P", "3k", 0.8112, 0.1888, 0.5]], "relaxed_in": "r²SCAN", "starting_structure": "a calculated one from the Open Quantum Materials Database"}, "values": {"plasma_frequency_eV": 1.55, "rms_fermi_velocity_1e5_m_per_s": 1.7, "resistivity_times_mean_free_path_1e-16_ohm_m2": 39.0, "lowest_plasma_frequency_eV": 1.04, "highest_plasma_frequency_eV": 2.24, "resistivity_times_mean_free_path_along_best_axis_1e-16_ohm_m2": 19.9, "resistivity_times_mean_free_path_along_worst_axis_1e-16_ohm_m2": 75.5}, "ground_state": {"method": "r²SCAN", "program": "dft", "energy_above_hull_meV_per_atom": 35, "magnetic_order": "antiferromagnetic", "kind_of_order_is_decided_in_this_method": false}, "notes_on_the_results": {"notes": ["The plasma frequency is 1.04 eV in the ab plane and 2.24 along c, with a root mean square of 1.55. On their own k-mesh, these sums have 0.37 states per eV and atom at the Fermi level.", "The resistivity times λ is 75.5 × 10⁻¹⁶ Ω m² in the ab plane and 19.9 along c, with a harmonic mean of 39.0.", "The remaining notes are on the crystal's structure and ground state.", "The magnetic order is undecided, since the lowest states are too close to rank with confidence."]}, "run_times": {"this_property": ["r²SCAN single point with band energies, 10 runs (22 atoms, 448 k-points, spin-polarised): from 85 s (bands at 60 k-points) to 3.4 min (bands at 320 k-points) on 16 vCPUs (AMD EPYC), summing to 25 min.", "BoltzTraP2, band interpolation and Boltzmann transport, 4 runs (22 atoms): from 4 s (18 bands, 60 irreducible k-points) to 10 s (20 bands, 952 irreducible k-points) on 4 vCPUs (AMD EPYC), summing to 24 s.", "Together these used 6.8 vCPU-hours."]}}